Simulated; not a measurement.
{"formula": "Tl2BiPuSe4", "space_group": "P2/m", "property": "relaxed structure and formation energy", "method": {"name": "r²SCAN+rVV10", "program": "dft", "known_error": "On compounds of Pa to Cm in our tests, with or without rVV10, it missed over 50 measured formation enthalpies by 0.07 to 0.08 eV per atom and 147 volumes by 2.2% on average."}, "notes": ["A learned potential took the relaxation's first steps, and DFT finished it. No distortion of lower symmetry was looked for, except any that an order of spins or orbitals brings, so the crystal may be unstable against one.", "The values with spin–orbit coupling rest on a further run, with no atom moved and the spins started along c. All the others leave it out. With Pa to Cm we haven't tested the coupling's effect on the formation energy against measurement, and it can differ much between functionals and between programs.", "The hull is built from a list of measured and predicted phases of these elements, in the same method. Most of those were relaxed by a learned potential and then loosely by DFT, which in a few left the potential's cell as it was.", "In our tests the cohesive energies of Th to Cm missed by up to 1 eV per atom.", "Without spin–orbit coupling, which lowers free atoms of Tl, Pb, Bi and Po, the cohesive energy is too high.", "The density takes Pu's mass number as 244.", "A label such as Tl1 counts that element's sites, in the structure's order.", "Our list of phases has no other structure of this formula, so none was compared.", "A partly filled 5f shell has several states in r²SCAN, and a calculation can end in one that is up to 0.1 eV per atom above the lowest, with another gap and another ranking of the magnetic orders.", "The moments on plutonium are the spins alone, without the orbital moment, which opposes the spin and is usually as large or larger. The real moments on plutonium, and their order, may be quite different, or they may vanish. With five 5f electrons plutonium's real moment is about 1 μB at most, and with six it is zero, so a larger spin here doesn't mean a larger real moment.", "Plutonium has no stable isotope, so this crystal is radioactive.", "With spin–orbit coupling a gap in r²SCAN+rVV10 is usually too narrow, so it needn't be nearer the real one than the gap without.", "r²SCAN+rVV10 can choose the wrong magnetic order, or give one to a crystal that really has none."], "values": {"formation_energy_eV_per_atom": -0.949, "energy_above_hull_meV_per_atom": 0, "cohesive_energy_eV_per_atom": 3.67, "band_gap_eV": 0.77, "gap_is_direct": false, "least_direct_gap_eV": 0.82, "density_g_per_cm3": 8.22, "volume_Å3_per_atom": 29.73, "magnetic_order": "antiferromagnetic", "kind_of_order_is_decided_in_this_method": true, "net_moment_μB_per_formula_unit": 0.0, "formation_energy_with_spin_orbit_eV_per_atom": -0.867, "band_gap_with_spin_orbit_eV": 0.0, "dimensions_of_bonding": 3, "is_polar": false, "nearest_neighbours_Å": {"Pu–Se": 2.93, "Bi–Se": 2.96, "Tl–Se": 3.26}, "neighbours": {"Tl1": "6 Se (2 at 3.29 and 4 at 3.30 Å) [TlSe₆ octahedron, angles 81 to 99°]", "Tl2": "6 Se (4 at 3.26 and 2 at 3.27 Å) [TlSe₆ octahedron, angles 80 to 100°]", "Bi": "6 Se at 2.96 Å [BiSe₆ octahedron, angles 87 to 93°]", "Pu": "6 Se at 2.93 Å [PuSe₆ octahedron, angles 86 to 94°]", "Se1": "1 Pu at 2.93 Å, 2 Bi at 2.96 Å and 3 Tl (2 at 3.26 and 1 at 3.29 Å)", "Se2": "2 Pu at 2.93 Å, 1 Bi at 2.96 Å and 3 Tl (1 at 3.27 and 2 at 3.30 Å)"}, "lowest_mixture_of_other_formulas": [{"formula": "TlBiSe2", "space_group": "R-3m", "share_of_atoms": 0.5, "formation_energy_eV_per_atom": -0.505, "structure_is_from": "the Materials Project"}, {"formula": "TlPuSe2", "space_group": "R-3m", "share_of_atoms": 0.5, "formation_energy_eV_per_atom": -1.394, "structure_is_from": "Alexandria"}], "energy_above_that_mixture_meV_per_atom": 0}, "structure": {"cell": {"a": 7.355, "b": 4.272, "c": 7.963, "beta": 108.11}, "sites": [["Tl", "1a", 0, 0, 0], ["Tl", "1e", 0.5, 0.5, 0], ["Bi", "1f", 0, 0.5, 0.5], ["Pu", "1g", 0.5, 0, 0.5], ["Se", "2m", 0.2412, 0, 0.7148], ["Se", "2n", 0.2664, 0.5, 0.2881]], "relaxed_in": "r²SCAN+rVV10", "before_relaxation": {"source": "a calculated one from the Alexandria database", "space_group": "P2/m", "cell": {"a": 7.438, "b": 4.283, "c": 8.061, "beta": 107.9}, "sites": [["Tl", "1a", 0, 0, 0], ["Tl", "1e", 0.5, 0.5, 0], ["Bi", "1f", 0, 0.5, 0.5], ["Pu", "1g", 0.5, 0, 0.5], ["Se", "2m", 0.2419, 0, 0.7129], ["Se", "2n", 0.2713, 0.5, 0.293]]}}, "notes_on_the_results": {"notes": ["Through its 6 Se, Tl1 shares edges with 6 Tl, 4 Bi and 2 Pu, and corners with 6 Pu. Through its 6 Se, Tl2 shares edges with 6 Tl, 2 Bi and 4 Pu, and corners with 6 Bi. Through its 6 Se, Bi shares edges with 6 Tl, 2 Bi and 4 Pu, and corners with 6 Tl. Through its 6 Se, Pu shares edges with 6 Tl, 4 Bi and 2 Pu, and corners with 6 Tl.", "The formation energy is relative to hcp Tl, rhombohedral Bi, distorted δ-Pu (not its usual form, antiferromagnetic in r²SCAN+rVV10, unlike the real metal) and trigonal Se.", "Its gap is called direct or indirect in the zone of the magnetic cell, which is twice as large as the crystal's primitive cell and folds its bands. r²SCAN puts the filled 5f levels of plutonium too high and the empty ones too low, so the real gap may be much wider than r²SCAN's.", "With spin–orbit coupling any gap is at most 0.01 eV."]}, "run_times": {"relaxation_and_ground_state": ["The learned potential PET-OMat, first guess at the structure, which DFT may not use (8 atoms): 10 s on 4 vCPUs (Intel Xeon).", "r²SCAN+rVV10 single point, 4 runs (8 atoms, spin-polarised): from 49 s (36 k-points) to 78 s (96 k-points, light settings) on 4 vCPUs (Intel Xeon), summing to 4.3 min.", "r²SCAN+rVV10 single point, 8 runs (spin-polarised): from 32 s (16 atoms, 40 k-points, light settings) to 98 s (8 atoms, 192 k-points) on 16 vCPUs (Intel Xeon), summing to 6.8 min.", "r²SCAN+rVV10 relaxation, 4 runs (spin-polarised): from 2.4 min (8 atoms, 168 k-points, 4 steps) to 4.9 min (16 atoms, 84 k-points, 4 steps) on 16 vCPUs (Intel Xeon), summing to 13 min.", "r²SCAN+rVV10 single point with band energies, 4 runs (16 atoms, spin-polarised): from 28 s (30 k-points, bands at 10 k-points) to 2.9 min (84 k-points, bands at 101 k-points) on 16 vCPUs, summing to 6.5 min.", "r²SCAN+rVV10+SOC single point with band energies (16 atoms, 30 k-points, bands at 10 k-points): 11 min on 16 vCPUs (Intel Xeon).", "Together these used 10 vCPU-hours."]}}